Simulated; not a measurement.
{"formula": "CsK2HgF6", "space_group": "P2_1/c", "property": "Bader charges", "method": {"name": "r²SCAN, with Bader's analysis of the density", "program": "our DFT code", "known_error": "In our tests on over 100 crystals, our DFT code's and VASP's mean charges of an element differed by 0.01 e in the median, and by about 0.3 e at most, in perchlorates, where our DFT code's match a calculation with all the electrons."}, "notes": ["Sites are numbered by element in the order of the structure's list, and are given only where an element's atoms differ by 0.05 e or more.", "A Bader charge is not an oxidation state: in a salt it's usually smaller, and in an alloy it also counts how the atoms share the space.", "Our own script averages the atoms' charges, and gives any maximum of the density on a bond between two like atoms of a non-metal or metalloid to those atoms.", "The values leave out spin–orbit coupling.", "The remaining notes are on the crystal's structure and ground state.", "r²SCAN can choose the wrong magnetic order, or give one to a crystal that really has none."], "caution": "The crystal's structure or ground state is in some doubt; see the notes after the results.", "values": {"mean_charges_e": {"Cs": 0.93, "K": 0.9, "Hg": 1.59, "F": -0.72}, "charges_of_unlike_sites_e": {"F1": -0.67, "F2": -0.82, "F3": -0.67}, "mean_basin_volumes_Å3": {"Cs": 36.4, "K": 20.0, "Hg": 16.4, "F": 17.5}}, "structure": {"cell": {"a": 6.42, "b": 6.976, "c": 10.796, "beta": 123.05}, "sites": [["Cs", "2a", 0, 0, 0], ["K", "4e", 0.2058, 0.0343, 0.7263], ["Hg", "2d", 0.5, 0, 0.5], ["F", "4e", 0.2055, 0.1499, 0.4839], ["F", "4e", 0.1956, 0.7415, 0.8656], ["F", "4e", 0.4409, 0.1272, 0.3059]], "relaxed_in": "r²SCAN", "starting_structure": "a calculated one from the Alexandria database"}, "ground_state": {"method": "r²SCAN", "program": "our DFT code", "energy_above_hull_meV_per_atom": 31, "magnetic_order": "antiferromagnetic"}, "notes_on_the_results": {"notes": ["The basins leave out 2% of the cell, where the density is under 0.001 electrons per bohr³.", "The remaining notes are on the crystal's structure and ground state.", "In r²SCAN, a gap as narrow as this crystal's is often half the real one, or less."]}, "run_times": {"this_property": ["Our DFT code, r²SCAN single point with Bader charges (40 atoms, 48 k-points, spin-polarised): 71 s on 16 vCPUs (Intel Xeon)."]}}